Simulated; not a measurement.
{"formula": "Mn2Cu2Al3", "space_group": "Cmmm", "property": "plasma frequency and Fermi velocity", "method": {"name": "r²SCAN", "program": "The DFT code and BoltzTraP2 26.3.1", "known_error": "In our tests on 28 metals, its plasma frequencies missed the measured ones by 13% in the median and were mostly too high, most of all in the magnets Fe and FeSn, at 1.7 and 2.6 times the measured."}, "notes": ["BoltzTraP2 interpolated the bands from 2136 irreducible k-points. The sums over the Fermi surface are at 300 K, without spin–orbit coupling. The plasma frequency is Drude's, unscreened. All electrons are taken to have one mean free path λ, which isn't calculated. Correlations that make electrons heavier are left out.", "These are the figures of the magnetic order that is given, and can change much with that order.", "The remaining notes are on the crystal's structure and ground state.", "r²SCAN can give a metal moments that are too large, or that the real one lacks, and can choose the wrong order."], "values": {"plasma_frequency_eV": 3.66, "rms_fermi_velocity_1e5_m_per_s": 4.5, "resistivity_times_mean_free_path_1e-16_ohm_m2": 17.7, "lowest_plasma_frequency_eV": 2.59, "highest_plasma_frequency_eV": 4.57, "resistivity_times_mean_free_path_along_best_axis_1e-16_ohm_m2": 12.2, "resistivity_times_mean_free_path_along_worst_axis_1e-16_ohm_m2": 32.3}, "structure": {"cell": {"a": 3.848, "b": 18.226, "c": 2.7}, "sites": [["Mn", "4i", 0, 0.0726, 0], ["Cu", "4i", 0, 0.2109, 0], ["Al", "2c", 0.5, 0, 0.5], ["Al", "4j", 0, 0.3443, 0.5]], "relaxed_in": "r²SCAN", "starting_structure": "a calculated one from the Alexandria database"}, "ground_state": {"method": "r²SCAN", "program": "dft", "energy_above_hull_meV_per_atom": 53, "magnetic_order": "antiferromagnetic"}, "notes_on_the_results": {"notes": ["The plasma frequency is 4.57 eV along a, 3.55 along c and 2.59 along b, with a root mean square of 3.66. On their own k-mesh, these sums have 0.34 states per eV and atom at the Fermi level.", "The resistivity times λ is 12.2 × 10⁻¹⁶ Ω m² along a, 17.9 along c and 32.3 along b, with a harmonic mean of 17.7."]}, "run_times": {"this_property": ["r²SCAN single point with band energies, 12 runs (14 atoms, 480 k-points, spin-polarised): from 28 s (bands at 320 k-points) to 1.8 min (bands at 427 k-points) on 16 vCPUs, summing to 9.5 min.", "BoltzTraP2, band interpolation and Boltzmann transport, 4 runs (14 atoms, 14 bands): from 5 s (104 irreducible k-points) to 30 s (2,136 irreducible k-points) on 4 vCPUs (AMD EPYC), summing to 49 s.", "Together these used 2.6 vCPU-hours."]}}